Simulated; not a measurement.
{"material": "amorphous SiO₂/largely crystalline HfO₂ with an oxide layer of 75% Ba and 25% Pb", "family": "dipole layers between amorphous silica and largely crystalline hafnia", "design": {"dopant": "Pb", "codopant": "Ba", "share": 75}, "added_cations_1e14_per_cm2": {"Ba": 5.44, "Pb": 1.81}, "method": "Learned potentials made this structure. NEP89 quenched the two films, and PET-MAD relaxed them, and then, with every mass set to 25 u, melted the middle of the stack at 5000 K, held it at 3200 K for 4.5 ps, cooled it to 1400 K in 9 ps and then to 100 K, and relaxed it. r²SCAN at 500 eV (PAW, Γ point, dipole correction) then relaxed it for up to 12 steps, towards 0.12 eV/Å. Atoms tagged 0 stayed where the potentials put them, and those tagged 2 moved as one body. The undoped stacks' and crystalline oxides' values were calculated beforehand in the DFT code, with the same PAW files. A threshold shift is the vacuum step of a blank, which is the same stack with a layer of HfO₂, less this stack's.", "check_against_measurements": "This method missed its check: for six elements, differences between mean shifts were 0.32 V off, where 0.25 was allowed and predicting no change gives 0.44. That supports a large change's direction, and not its size. The other quantities are unchecked. No measured shift was compared for Ba. No measured shift was compared for Pb.", "limits": "There is no silicon channel, gate metal or fixed charge, and the layer was put at the interface by hand. The potentials have no explicit long-range electrostatics. PET-MAD's energies favour large dipoles more than r²SCAN's do, so it probably exaggerates differences between layers. The slab's free faces can set its gap. The melt's height is fixed by an assumed volume for each oxide, which the added thickness mostly repeats.", "note": "This is one small glass. Its step scatters from glass to glass by 0.6 to 1.2 V, depending on the layer, so only the mean of many is a prediction. A state's shares are as the DFT code divides it among the atoms, and another division would give other shares.", "zero_of_the_shifts": "The blank only adds HfO₂ to HfO₂, which should shift nothing, yet its vacuum step lies 0.26 ± 0.05 V from that of the stack with no layer, for an unknown cause. So the zero of these shifts is unsure by about that much, and those from the blank were mostly more negative than the measured ones.", "threshold_shift_of_all_cells_V": {"mean": -1.368, "standard_error": 0.085, "cells": 128, "mean_from_the_stack_with_no_layer": -1.103}, "r2SCAN": {"vacuum_step_hafnia_less_silica_eV": 0.307, "slab_gap_eV": 3.326, "highest_filled_state_shares": {"Si": 0.0, "O": 0.95, "Hf": 0.05, "Ba": 0.0, "Pb": 0.0}, "lowest_empty_state_shares": {"Si": 0.01, "O": 0.36, "Hf": 0.05, "Ba": 0.1, "Pb": 0.48}, "threshold_shift_V": -1.835, "largest_force_left_eV_per_angstrom": 0.101, "dopants": {"Ba": {"effective_coordination_number": 5.51, "oxygen_bond_angstrom": 2.671, "share_of_its_oxygens_on_Si": 0.44, "share_of_its_oxygens_on_Hf": 0.56}, "Pb": {"effective_coordination_number": 2.67, "oxygen_bond_angstrom": 2.248, "share_of_its_oxygens_on_Si": 0.4, "share_of_its_oxygens_on_Hf": 0.4}}, "Si_O_Si_bridges": 42, "oxygens_on_one_Si": 12, "O_O_bonds": 0}, "structure_from_the_learned_potentials": {"cell_angstrom": [10.5, 10.5, 30.0], "elements": "Si O O O O O O O O O Si O Si O O Si Si Si O O O O Si O O O O O Si O O Si O O O Si Si O O O O O O O O Si O Si O O Si Si Si O Si Si Si Si O O Si O O Si O O O Si O O Si O O O Hf Hf Hf O O Hf Hf O O O O Hf O O O Hf O O Hf O O O Hf O O Hf Hf Hf O Hf O O O O Hf O Hf O O O Hf Hf O O O O Hf O Hf O Hf O O O O Hf O O O O O O O Hf O O O O Hf Hf Ba Pb O O O O Ba Ba Pb O O Ba Ba O Ba O", "tags": "1011111110001011000010010010010011111100010010001011111110001100110001112112111111112222111212121212212112212222211121222121221212221121112112221111111111111111", "positions_angstrom": [[6.746, 2.181, 12.414], [1.604, 3.578, 8.733], [9.891, 0.87, 12.155], [2.708, 2.967, 11.285], [7.181, 5.86, 12.104], [9.137, 1.59, 9.64], [7.38, 8.444, 12.063], [3.798, 6.502, 10.644], [5.452, 9.417, 10.645], [5.848, 6.997, 9.096], [1.526, 3.075, 7.2], [8.261, 9.441, 5.469], [9.452, 2.025, 11.153], [1.726, 1.472, 7.135], [9.569, 7.014, 12.261], [1.605, 9.13, 15.391], [8.939, 3.014, 6.115], [4.393, 4.19, 7.142], [9.164, 0.213, 7.592], [5.529, 4.785, 6.084], [4.286, 1.272, 10.289], [5.599, 0.946, 6.297], [9.341, 0.075, 5.974], [2.67, 9.555, 14.213], [7.541, 5.536, 7.653], [2.897, 3.779, 6.536], [5.362, 2.887, 11.937], [0.413, 10.182, 5.712], [8.28, 0.438, 8.912], [2.185, 6.87, 12.676], [4.138, 5.215, 8.375], [7.196, 8.347, 6.101], [0.112, 3.138, 11.003], [8.069, 9.787, 10.027], [1.65, 7.58, 15.841], [3.705, 0.358, 14.449], [2.232, 8.569, 9.073], [6.823, 0.595, 12.053], [1.435, 9.415, 7.952], [3.192, 10.084, 6.064], [8.231, 4.339, 5.412], [8.103, 2.804, 11.733], [5.116, 2.912, 7.838], [6.744, 0.899, 8.627], [8.3, 6.93, 9.909], [7.1, 5.345, 6.094], [7.702, 2.66, 7.139], [7.386, 6.855, 8.597], [2.861, 9.605, 10.178], [7.171, 6.848, 5.413], [1.516, 3.633, 10.368], [4.32, 6.599, 9.118], [3.987, 2.043, 11.671], [6.884, 2.402, 14.0], [4.325, 10.246, 9.866], [8.131, 7.012, 11.56], [6.939, 9.716, 11.208], [1.708, 10.411, 6.696], [7.702, 8.119, 7.63], [9.097, 1.572, 5.323], [6.539, 3.418, 15.294], [10.123, 5.405, 15.732], [4.488, 10.1, 8.293], [6.295, 1.896, 7.436], [1.42, 7.592, 10.091], [3.798, 1.017, 12.904], [5.653, 8.899, 6.119], [4.717, 10.113, 6.684], [10.487, 3.394, 6.626], [1.502, 5.165, 10.772], [2.231, 6.531, 11.142], [3.367, 7.674, 8.347], [4.61, 6.09, 24.677], [2.363, 8.43, 19.169], [4.032, 4.104, 17.269], [6.049, 9.593, 23.15], [1.337, 1.726, 16.581], [0.901, 6.08, 21.013], [7.571, 1.177, 19.386], [8.058, 1.209, 17.495], [2.538, 7.009, 17.652], [3.736, 0.142, 20.276], [5.924, 2.626, 21.002], [6.032, 6.027, 20.893], [2.168, 6.092, 24.625], [0.798, 2.592, 23.145], [9.86, 9.592, 24.676], [4.934, 0.843, 22.859], [0.838, 9.765, 20.93], [3.279, 10.017, 18.297], [3.265, 3.098, 20.373], [10.183, 7.842, 22.862], [5.726, 0.716, 20.117], [4.935, 7.841, 22.863], [7.498, 2.798, 16.462], [10.184, 4.343, 22.861], [5.902, 9.05, 16.651], [2.168, 2.592, 24.618], [1.796, 10.054, 16.719], [8.714, 4.34, 24.254], [6.051, 2.592, 23.155], [4.903, 4.286, 20.382], [9.86, 6.091, 24.676], [7.06, 7.768, 20.265], [3.148, 5.372, 19.052], [4.934, 4.341, 22.862], [2.21, 0.84, 22.663], [1.997, 1.108, 18.596], [0.799, 6.093, 23.15], [2.168, 9.596, 24.623], [3.462, 4.34, 24.251], [7.419, 2.595, 24.632], [7.462, 4.337, 22.67], [0.35, 2.426, 14.946], [1.648, 4.361, 20.182], [0.505, 7.827, 20.106], [7.462, 0.847, 22.67], [0.783, 2.582, 21.062], [7.461, 7.842, 22.669], [4.609, 9.591, 24.674], [3.462, 0.84, 24.248], [6.255, 9.506, 20.964], [6.048, 6.091, 23.152], [5.537, 3.951, 18.612], [3.463, 7.84, 24.252], [7.419, 9.595, 24.623], [0.184, 3.984, 18.991], [2.212, 4.343, 22.664], [3.974, 8.436, 17.185], [8.713, 7.841, 24.252], [9.862, 2.59, 24.674], [10.183, 0.841, 22.858], [7.693, 10.052, 16.615], [9.016, 7.806, 20.008], [4.609, 2.589, 24.677], [5.227, 0.234, 18.186], [0.569, 6.884, 18.302], [1.926, 0.963, 20.587], [7.419, 6.093, 24.625], [9.953, 1.358, 17.37], [6.585, 8.07, 18.427], [2.211, 7.841, 22.668], [0.799, 9.592, 23.149], [8.714, 0.841, 24.253], [0.598, 9.068, 12.212], [9.264, 4.872, 17.584], [4.988, 3.336, 15.709], [6.969, 4.884, 14.88], [0.129, 9.465, 14.775], [6.677, 7.768, 15.487], [5.399, 6.669, 13.722], [9.05, 4.735, 13.457], [9.324, 0.932, 14.438], [2.205, 3.447, 17.03], [2.948, 1.434, 15.352], [1.793, 4.913, 14.672], [9.146, 7.877, 16.265], [5.029, 10.239, 15.109], [8.713, 3.079, 20.662], [3.634, 5.782, 16.379]]}, "structure_after_r2SCAN": {"cell_angstrom": [10.5, 10.5, 30.0], "elements": "Si O O O O O O O O O Si O Si O O Si Si Si O O O O Si O O O O O Si O O Si O O O Si Si O O O O O O O O Si O Si O O Si Si Si O Si Si Si Si O O Si O O Si O O O Si O O Si O O O Hf Hf Hf O O Hf Hf O O O O Hf O O O Hf O O Hf O O O Hf O O Hf Hf Hf O Hf O O O O Hf O Hf O O O Hf Hf O O O O Hf O Hf O Hf O O O O Hf O O O O O O O Hf O O O O Hf Hf Ba Pb O O O O Ba Ba Pb O O Ba Ba O Ba O", "tags": "1011111110001011000010010010010011111100010010001011111110001100110001112112111111112222111212121212212112212222211121222121221212221121112112221111111111111111", "positions_angstrom": [[6.711, 2.275, 12.394], [1.604, 3.578, 8.733], [9.895, 0.927, 12.123], [2.713, 3.07, 11.214], [7.123, 5.965, 12.095], [9.086, 1.634, 9.635], [7.42, 8.522, 12.082], [3.764, 6.529, 10.633], [5.465, 9.479, 10.669], [5.848, 6.997, 9.096], [1.526, 3.075, 7.2], [8.261, 9.441, 5.469], [9.435, 2.085, 11.142], [1.726, 1.472, 7.135], [9.569, 7.039, 12.234], [1.522, 9.5, 15.433], [8.939, 3.014, 6.115], [4.393, 4.19, 7.142], [9.164, 0.213, 7.592], [5.529, 4.785, 6.084], [4.238, 1.307, 10.234], [5.599, 0.946, 6.297], [9.341, 0.075, 5.974], [2.591, 9.858, 14.237], [7.541, 5.536, 7.653], [2.897, 3.779, 6.536], [5.387, 2.968, 11.762], [0.413, 10.182, 5.712], [8.28, 0.438, 8.912], [2.171, 6.999, 12.649], [4.138, 5.215, 8.375], [7.196, 8.347, 6.101], [0.088, 3.196, 10.96], [8.076, 9.805, 10.036], [1.587, 7.953, 15.874], [3.654, 0.64, 14.425], [2.238, 8.583, 9.075], [6.823, 0.675, 12.068], [1.435, 9.415, 7.952], [3.192, 10.084, 6.064], [8.231, 4.339, 5.412], [8.114, 2.866, 11.781], [5.116, 2.912, 7.838], [6.744, 0.899, 8.627], [8.302, 6.951, 9.9], [7.1, 5.345, 6.094], [7.702, 2.66, 7.139], [7.386, 6.855, 8.597], [2.878, 9.607, 10.183], [7.171, 6.848, 5.413], [1.488, 3.707, 10.356], [4.315, 6.603, 9.118], [3.987, 2.154, 11.581], [6.675, 2.586, 13.971], [4.326, 10.273, 9.867], [8.123, 7.062, 11.552], [6.954, 9.789, 11.232], [1.708, 10.411, 6.696], [7.702, 8.119, 7.63], [9.097, 1.572, 5.323], [6.366, 3.646, 15.237], [9.807, 5.842, 15.789], [4.488, 10.1, 8.293], [6.295, 1.896, 7.436], [1.384, 7.643, 10.079], [3.78, 1.21, 12.863], [5.653, 8.899, 6.119], [4.717, 10.113, 6.684], [10.487, 3.394, 6.626], [1.455, 5.24, 10.753], [2.197, 6.596, 11.129], [3.364, 7.679, 8.341], [4.48, 6.784, 24.644], [2.447, 8.995, 19.27], [3.948, 4.578, 17.278], [5.919, 10.287, 23.117], [1.309, 2.143, 16.517], [0.784, 6.73, 20.993], [7.531, 1.791, 19.38], [8.014, 1.606, 17.498], [2.539, 7.564, 17.732], [3.69, 0.823, 20.249], [5.783, 3.289, 20.969], [5.923, 6.69, 20.872], [2.038, 6.786, 24.592], [0.668, 3.286, 23.112], [9.731, 10.286, 24.643], [4.804, 1.537, 22.826], [0.773, 10.481, 20.89], [3.264, 10.563, 18.325], [3.1, 3.711, 20.304], [10.053, 8.536, 22.829], [5.666, 1.366, 20.086], [4.805, 8.535, 22.83], [7.451, 3.117, 16.347], [10.054, 5.037, 22.828], [5.875, 9.457, 16.634], [2.038, 3.286, 24.585], [1.7, 10.445, 16.743], [8.584, 5.034, 24.221], [5.922, 3.286, 23.122], [4.751, 4.955, 20.372], [9.731, 6.785, 24.643], [7.02, 8.416, 20.308], [3.048, 5.946, 19.051], [4.804, 5.034, 22.829], [2.08, 1.533, 22.63], [1.944, 1.631, 18.532], [0.669, 6.787, 23.117], [2.038, 10.289, 24.59], [3.332, 5.033, 24.218], [7.289, 3.288, 24.599], [7.332, 5.031, 22.636], [0.297, 2.816, 14.884], [1.449, 5.008, 20.132], [0.493, 8.526, 20.145], [7.332, 1.541, 22.637], [0.65, 3.252, 21.011], [7.331, 8.535, 22.636], [4.479, 10.285, 24.641], [3.332, 1.534, 24.215], [6.175, 10.164, 20.933], [5.918, 6.784, 23.119], [5.441, 4.58, 18.625], [3.333, 8.534, 24.219], [7.289, 10.289, 24.59], [-0.03, 4.707, 18.94], [2.082, 5.037, 22.631], [3.936, 8.961, 17.19], [8.583, 8.535, 24.22], [9.732, 3.284, 24.641], [10.053, 1.535, 22.825], [7.664, 10.473, 16.577], [8.979, 8.5, 19.988], [4.48, 3.283, 24.644], [5.209, 0.785, 18.166], [0.596, 7.621, 18.354], [1.898, 1.687, 20.544], [7.289, 6.787, 24.592], [9.899, 1.755, 17.277], [6.549, 8.632, 18.459], [2.081, 8.535, 22.635], [0.669, 10.286, 23.116], [8.584, 1.535, 24.22], [0.547, 9.134, 12.268], [8.828, 5.079, 17.46], [4.873, 3.605, 15.814], [6.775, 5.102, 14.783], [0.04, 9.777, 14.8], [6.636, 8.074, 15.597], [5.403, 6.988, 13.763], [8.955, 4.851, 13.54], [9.312, 1.21, 14.432], [2.124, 3.891, 16.974], [2.907, 1.74, 15.315], [1.606, 5.453, 14.815], [9.157, 8.313, 16.627], [5.01, 10.549, 15.033], [8.572, 3.701, 20.698], [3.591, 6.246, 16.394]]}, "run_times": ["melt and quench of 2 cells with the learned potential PET-MAD, 64 runs (160 atoms): 2,989 to 5,808 s each on 4 vCPUs (AMD EPYC, Intel Xeon).", "r²SCAN relaxation, 128 runs (160 atoms): 133 to 1,210 s each on 16 vCPUs (AMD EPYC, Intel Xeon).", "HSE06 single point, 4 runs (160 atoms): 426 to 1,100 s each on 16 vCPUs (AMD EPYC, Intel Xeon)."]}